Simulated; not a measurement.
{"formula": "Li4Mn3SnO8", "space_group": "C2/m", "property": "relaxed structure and formation energy", "method": {"name": "r²SCAN+U (U = 1.7 eV on Mn)", "program": "dft", "known_error": "On oxides and halides with a U in our tests, it missed measured formation enthalpies by 0.03 eV per atom and volumes by 1% on average. Its competing phases and elements may have used any of our builds. Put on one zero, their energies agreed within 0.13 meV per atom in nine of ten, but about one magnetic run in fifty ended in another state."}, "notes": ["A learned potential took the relaxation's first steps, and DFT finished it. No distortion of lower symmetry was looked for, except any that an order of spins or orbitals brings, so the crystal may be unstable against one.", "The values with spin–orbit coupling rest on a further run, with no atom moved and the spins started along c. All the others leave it out.", "The hull is built from a list of measured and predicted phases of these elements, in the same method. Most of those were relaxed by a learned potential and then loosely by DFT, which in a few left the potential's cell as it was.", "The energies of the metals with a U, and of O₂, F₂ and Cl₂, each have a shift that is fitted to measured formation enthalpies.", "A label such as Li1 counts that element's sites, in the structure's order.", "The formation energy is relative to bcc Li, Mn's fitted energy, grey Sn and O₂'s fitted energy.", "Our list of phases has no other structure of this formula, so none was compared.", "The relaxed crystal is itself among the listed phases, one from the Materials Project.", "In our tests on oxides, the gap in r²SCAN with a U missed measured ones by 0.5 eV on average, and was about as often too wide as too narrow.", "r²SCAN+U can choose the wrong magnetic order, or give one to a crystal that really has none."], "caution": "Some of these results are doubtful; see the notes after them.", "structure": {"cell": {"a": 10.219, "b": 6.153, "c": 6.084, "beta": 125.09}, "sites": [["Li", "2a", 0, 0, 0], ["Li", "2b", 0, 0.5, 0], ["Li", "4f", 0.25, 0.25, 0.5], ["Mn", "2c", 0, 0, 0.5], ["Mn", "4e", 0.25, 0.25, 0], ["Sn", "2d", 0, 0.5, 0.5], ["O", "4i", 0.2539, 0, 0.8051], ["O", "4i", 0.2561, 0, 0.2814], ["O", "8j", 0.0153, 0.2594, 0.7566]], "relaxed_in": "r²SCAN+U (U = 1.7 eV on Mn)", "before_relaxation": {"source": "a calculated one from the Materials Project", "space_group": "C2/m", "cell": {"a": 10.393, "b": 6.234, "c": 6.179, "beta": 125.34}, "sites": [["Li", "2a", 0, 0, 0], ["Li", "2b", 0, 0.5, 0], ["Li", "4f", 0.25, 0.25, 0.5], ["Mn", "2c", 0, 0, 0.5], ["Mn", "4e", 0.25, 0.25, 0], ["Sn", "2d", 0, 0.5, 0.5], ["O", "4i", 0.2535, 0, 0.8037], ["O", "4i", 0.256, 0, 0.279], ["O", "8j", 0.0146, 0.2591, 0.756]]}}, "values": {"formation_energy_eV_per_atom": -2.087, "energy_above_hull_meV_per_atom": 48, "band_gap_eV": 0.81, "density_g_per_cm3": 4.66, "volume_Å3_per_atom": 9.78, "magnetic_order": "antiferromagnetic", "kind_of_order_is_decided_in_this_method": false, "net_moment_μB_per_formula_unit": 0.0, "formation_energy_with_spin_orbit_eV_per_atom": -2.086, "band_gap_with_spin_orbit_eV": 0.81, "dimensions_of_bonding": 3, "is_polar": false, "nearest_neighbours_Å": {"Mn–O": 1.96, "Sn–O": 2.04, "Li–O": 2.06}, "neighbours": {"Li1 and Li3": "6 O at 2.06 to 2.39 Å [LiO₆ octahedron, uneven bonds]", "Li2": "6 O (2 at 2.07 and 4 at 2.16 Å) [LiO₆ octahedron, angles 81 to 99°]", "Mn1": "6 O (2 at 2.15 and 4 at 2.17 Å) [MnO₆ octahedron, angles 80 to 100°]", "Mn2": "6 O (2 at 1.96, 2 at 1.97 and 2 at 2.28 Å) [MnO₆ octahedron, uneven bonds, angles 85 to 95°]", "Sn": "6 O (2 at 2.04 and 4 at 2.09 Å) [SnO₆ octahedron]", "O1": "3 Mn (2 at 1.96 and 1 at 2.15 Å) and 3 Li (1 at 2.07 and 2 at 2.39 Å)", "O2": "1 Sn at 2.04 Å, 3 Li (2 at 2.06 and 1 at 2.15 Å) and 2 Mn at 2.28 Å", "O3": "2 Mn at 1.97 and 2.17 Å, 1 Sn at 2.09 Å and 3 Li (1 at 2.16, 1 at 2.22 and 1 at 2.24 Å)"}, "shortest_distances_of_other_pairs_Å": {"Li–Mn": 2.98, "Li–Sn": 2.98, "Li–Li": 3.03, "Mn–Mn": 3.03, "Mn–Sn": 3.03}, "lowest_mixture_of_other_formulas": [{"formula": "LiMnO2", "space_group": "P2_1/c", "share_of_atoms": 0.5, "formation_energy_eV_per_atom": -2.177, "structure_is_by_analogy": true}, {"formula": "Li2SnO3", "space_group": "C2/c", "share_of_atoms": 0.375, "formation_energy_eV_per_atom": -2.135}, {"formula": "MnO", "space_group": "Fm-3m", "share_of_atoms": 0.125, "formation_energy_eV_per_atom": -1.97, "structure_is_from": "the Materials Project"}], "energy_above_that_mixture_meV_per_atom": 48}, "notes_on_the_results": {"notes": ["Through its 6 O, Li1 shares edges with 6 Li and 6 Mn, and corners with 6 Sn. Through their 6 O, Li2 and Li3 each share edges with 6 Li, 4 Mn and 2 Sn, and corners with 6 Mn. Through its 6 O, each Mn shares edges with 6 Li, 4 Mn and 2 Sn, and corners with 6 Li. Through its 6 O, Sn shares edges with 6 Li and 6 Mn, and corners with 6 Li.", "The LiMnO₂ in the mixture lies 10 meV per atom below a measured form, which is in space group Pmmn (COD 4001898).", "The magnetic order is undecided, since the lowest states are too close to rank with confidence.", "The gap depends on the order: in r²SCAN+U and on the same k-points, another state, with a net moment of 3.0 μB per formula unit, has a gap that is 0.13 eV narrower.", "Occupations of the d shells' natural orbitals, out of 1 for each spin, with U = 1.7 eV on Mn: Mn1, majority 1.00 × 2, 0.99 × 3 and minority 0.11, 0.10, 0.04 × 2, 0.03; Mn2, majority 1.00 × 2, 0.99 × 2, 0.48 and minority 0.24, 0.15, 0.09, 0.06, 0.05.", "The electrons with a U may settle in several states, and this is the lowest that a search found in this cell.", "Whether the band gap is direct is left open, since the calculated cell, of 32 atoms, is nearly 8 copies of a smaller one, whose bands it folds together."]}, "run_times": {"relaxation_and_ground_state": ["The learned potential PET-OMat, first guess at the structure, which DFT may not use (16 atoms): 9 s on 4 vCPUs (AMD EPYC).", "r²SCAN+U single point, 8 runs (spin-polarised): from 12 s to 20 s (both of those: 32 atoms, 18 k-points, light settings) on 4 vCPUs (Intel Xeon), summing to 2.1 min.", "r²SCAN+U single point, 13 runs (spin-polarised): from 10 s (16 atoms, 72 k-points, light settings) to 21 s (32 atoms, 120 k-points) on 16 vCPUs (Intel Xeon), summing to 3.4 min.", "r²SCAN+U search for the lowest filling of the orbitals, 2 runs (spin-polarised, light settings): 20 s (32 atoms, 15 k-points) and 21 s (16 atoms, 16 k-points) on 4 vCPUs (Intel Xeon).", "r²SCAN+U relaxation, 3 runs (spin-polarised): from 21 s (16 atoms, 5×5×5 k-mesh, 8 steps) to 37 s (32 atoms, 64 k-points, 9 steps) on 16 vCPUs (Intel Xeon), summing to 79 s.", "r²SCAN+U single point with band energies, 4 runs (32 atoms, spin-polarised): from 22 s (42 k-points, bands at 8 k-points) to 65 s (120 k-points, bands at 149 k-points) on 16 vCPUs (Intel Xeon), summing to 2.4 min.", "r²SCAN+U+SOC single point with band energies (32 atoms, 42 k-points, bands at 8 k-points): 55 s on 16 vCPUs (Intel Xeon).", "Together these used 2.3 vCPU-hours."]}}